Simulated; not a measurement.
{"formula": "CeNi2Al3", "space_group": "P6/mmm", "property": "magnetic order and moments", "units": {"net spin moment": "μB per formula unit", "spin moment of Ce": "μB"}, "notes": ["An atom's calculated moment is the spin within a sphere whose radius is about 0.4 of its shortest bond. That isn't what is measured: in an ionic crystal it leaves out part of the ion's spin, a tenth in one test. So no difference from a measured moment is worked out.", "A hybrid's magnetic order is among a few collinear orders from r²SCAN's search.", "A ground state's net spin moment is of the spins alone.", "A ground state's spin moment of Ce is of the spin within an atomic sphere.", "A ground state's magnetic order is among collinear orders.", "The starting structure is a calculated one from the Materials Project, with 6 atoms in the primitive cell.", "Each ground state has the lowest of a few collinear magnetic orders, which needn't be the real crystal's.", "A method without structure_from relaxed the crystal itself. Its time sums all of its runs on this crystal, with any search of magnetic orders. A method with structure_from starts from that ground state, whose runs its time leaves out, and so does one with relaxed_again_from, which then relaxes the crystal by its own method. Runs on elements and free atoms, which many crystals share, are mostly left out too. Machines differ, so like runs' times can differ severalfold. K-points are counted before symmetry."], "calculated": {"the local density approximation": [{"method": "LDA", "program": "our DFT code", "values": {"magnetic order": "none", "net spin moment": 0.0, "spin moment of Ce": 0.0}, "vCPU_hours": 0.27, "longest_run": "Our DFT code, LDA single point (12 atoms, 240 k-points, spin-polarised, light settings): 46 s on 4 vCPUs (AMD EPYC)"}], "GGAs": [{"method": "AM05", "program": "VASP 6.6.1", "values": {"magnetic order": "none", "net spin moment": 0.0, "spin moment of Ce": 0.0}}, {"method": "BLYP", "program": "our DFT code", "qualified_as": {"magnetic order": "undecided", "net spin moment": "in its own antiferromagnetic order"}, "values": {"magnetic order": "antiferromagnetic", "net spin moment": 0.0, "spin moment of Ce": 0.42}, "vCPU_hours": 1.2, "longest_run": "Our DFT code, BLYP relaxation (12 atoms, 600 k-points, spin-polarised, 4 steps): 63 s on 16 vCPUs (AMD EPYC)"}, {"method": "PBE", "program": "our DFT code", "values": {"magnetic order": "none", "net spin moment": 0.0, "spin moment of Ce": 0.0}, "vCPU_hours": 0.34, "longest_run": "Our DFT code, PBE single point (12 atoms, 240 k-points, spin-polarised, light settings): 66 s on 4 vCPUs (AMD EPYC)"}, {"method": "PBEsol", "program": "our DFT code", "values": {"magnetic order": "none", "net spin moment": 0.0, "spin moment of Ce": 0.0}, "vCPU_hours": 0.29, "longest_run": "Our DFT code, PBEsol single point (12 atoms, 240 k-points, spin-polarised, light settings): 53 s on 4 vCPUs (AMD EPYC)"}, {"method": "revPBE", "program": "our DFT code", "values": {"magnetic order": "none", "net spin moment": 0.0, "spin moment of Ce": 0.0}, "vCPU_hours": 0.71, "longest_run": "Our DFT code, revPBE single point (12 atoms, 240 k-points, spin-polarised, light settings): 77 s on 4 vCPUs (AMD EPYC)"}, {"method": "RPBE", "program": "our DFT code", "values": {"magnetic order": "none", "net spin moment": 0.0, "spin moment of Ce": 0.0}, "vCPU_hours": 1.2, "longest_run": "Our DFT code, RPBE single point (12 atoms, 240 k-points, spin-polarised, light settings): 1.9 min on 4 vCPUs (AMD EPYC)"}], "GGAs with dispersion forces": [{"method": "BEEF-vdW", "program": "VASP 6.6.1", "values": {"magnetic order": "none", "net spin moment": 0.0, "spin moment of Ce": 0.0}}, {"method": "optB86b-vdW", "program": "VASP 6.6.1", "values": {"magnetic order": "none", "net spin moment": 0.0, "spin moment of Ce": 0.0}}, {"method": "optB88-vdW", "program": "VASP 6.6.1", "values": {"magnetic order": "none", "net spin moment": 0.0, "spin moment of Ce": 0.0}}, {"method": "PBE+D3", "program": "our DFT code", "values": {"magnetic order": "none", "net spin moment": 0.0, "spin moment of Ce": 0.0}, "vCPU_hours": 0.3, "longest_run": "Our DFT code, PBE+D3 single point (12 atoms, 240 k-points, spin-polarised, light settings): 58 s on 4 vCPUs (AMD EPYC)"}, {"method": "rev-vdW-DF2", "program": "VASP 6.6.1", "values": {"magnetic order": "none", "net spin moment": 0.0, "spin moment of Ce": 0.0}}, {"method": "revPBE+D3", "program": "our DFT code", "values": {"magnetic order": "none", "net spin moment": 0.0, "spin moment of Ce": 0.0}, "vCPU_hours": 0.18, "longest_run": "Our DFT code, revPBE+D3 single point (12 atoms, 240 k-points, spin-polarised, light settings): 58 s on 4 vCPUs (AMD EPYC)"}, {"method": "rVV10", "program": "VASP 6.6.1", "values": {"magnetic order": "none", "net spin moment": 0.0, "spin moment of Ce": 0.0}}, {"method": "vdW-DF-cx", "program": "VASP 6.6.1", "values": {"magnetic order": "none", "net spin moment": 0.0, "spin moment of Ce": 0.0}}, {"method": "vdW-DF2", "program": "VASP 6.6.1", "values": {"magnetic order": "none", "net spin moment": 0.0, "spin moment of Ce": 0.0}}, {"method": "vdW-DF3-opt2", "program": "VASP 6.6.1", "values": {"magnetic order": "none", "net spin moment": 0.0, "spin moment of Ce": 0.0}}], "meta-GGAs": [{"method": "LAK", "program": "VASP 6.6.1", "qualified_as": {"magnetic order": "undecided", "net spin moment": "in its own antiferromagnetic order"}, "caution": "Some of these results are doubtful; see the notes after them.", "values": {"magnetic order": "antiferromagnetic", "net spin moment": 0.0, "spin moment of Ce": 0.82}, "notes_on_the_results": {"notes": ["In our runs on such 4f spins, the parallel order and the best opposed one mostly lie within a few meV, so a difference this large probably comes from another filling of the 4f orbitals. It isn't counted as a coupling of the spins, and the order is in doubt."]}}, {"method": "revTPSS", "program": "VASP 6.6.1", "values": {"magnetic order": "none", "net spin moment": 0.0, "spin moment of Ce": 0.0}}, {"method": "r²SCAN", "program": "our DFT code", "qualified_as": {"net spin moment": "in its own antiferromagnetic order"}, "values": {"magnetic order": "antiferromagnetic", "net spin moment": 0.0, "spin moment of Ce": 0.58}, "vCPU_hours": 1.8, "longest_run": "Our DFT code, r²SCAN single point (12 atoms, 600 k-points, spin-polarised): 2.1 min on 16 vCPUs (Intel Xeon)"}, {"method": "r²SCAN", "program": "VASP 6.6.1", "qualified_as": {"net spin moment": "in its own antiferromagnetic order"}, "values": {"magnetic order": "antiferromagnetic", "net spin moment": 0.0, "spin moment of Ce": 0.67}}, {"method": "r²SCAN+D3", "program": "our DFT code", "qualified_as": {"net spin moment": "in its own antiferromagnetic order"}, "values": {"magnetic order": "antiferromagnetic", "net spin moment": 0.0, "spin moment of Ce": 0.53}, "vCPU_hours": 2.9, "longest_run": "Our DFT code, r²SCAN+D3 single point (12 atoms, 650 k-points, spin-polarised): 4.5 min on 16 vCPUs (Intel Xeon)"}, {"method": "r²SCAN+D4", "program": "our DFT code", "qualified_as": {"net spin moment": "in its own antiferromagnetic order"}, "values": {"magnetic order": "antiferromagnetic", "net spin moment": 0.0, "spin moment of Ce": 0.55}, "vCPU_hours": 2.6, "longest_run": "Our DFT code, r²SCAN+D4 single point (12 atoms, 240 k-points, spin-polarised, light settings): 3.4 min on 16 vCPUs (Intel Xeon)"}, {"method": "r²SCAN+rVV10", "program": "our DFT code", "qualified_as": {"net spin moment": "in its own antiferromagnetic order"}, "values": {"magnetic order": "antiferromagnetic", "net spin moment": 0.0, "spin moment of Ce": 0.54}, "vCPU_hours": 1.5, "longest_run": "Our DFT code, r²SCAN+rVV10 single point (12 atoms, 600 k-points, spin-polarised): 2.2 min on 16 vCPUs (AMD EPYC)"}], "hybrid functionals": [{"method": "B3LYP", "program": "our DFT code", "qualified_as": {"magnetic order": "undecided"}, "values": {"magnetic order": "ferromagnetic", "net spin moment": 0.98, "spin moment of Ce": 0.98}, "vCPU_hours": 21, "longest_run": "Our DFT code, B3LYP relaxation (12 atoms, 108 k-points, spin-polarised, 5 steps): 21 min on 16 vCPUs (AMD EPYC)"}, {"method": "HSE06", "program": "our DFT code", "qualified_as": {"magnetic order": "its energy against the other sort of order wasn't established"}, "values": {"magnetic order": "ferromagnetic", "net spin moment": 0.98, "spin moment of Ce": 0.97}, "vCPU_hours": 22, "longest_run": "Our DFT code, HSE06 single point (12 atoms, 108 k-points, spin-polarised): 26 min on 16 vCPUs (Intel Xeon)"}, {"method": "HSE06+D3", "program": "our DFT code", "qualified_as": {"magnetic order": "undecided", "net spin moment": "in its own antiferromagnetic order"}, "values": {"magnetic order": "antiferromagnetic", "net spin moment": 0.0, "spin moment of Ce": 0.96}, "vCPU_hours": 20, "longest_run": "Our DFT code, HSE06+D3 single point (12 atoms, 108 k-points, spin-polarised): 25 min on 16 vCPUs (AMD EPYC)"}, {"method": "HSEsol", "program": "our DFT code", "qualified_as": {"magnetic order": "undecided", "net spin moment": "in its own antiferromagnetic order"}, "values": {"magnetic order": "antiferromagnetic", "net spin moment": 0.0, "spin moment of Ce": 0.96}, "vCPU_hours": 12, "longest_run": "Our DFT code, HSEsol relaxation (12 atoms, 108 k-points, spin-polarised, 5 steps): 10 min on 16 vCPUs (AMD EPYC)"}, {"method": "PBE0", "program": "our DFT code", "qualified_as": {"magnetic order": "undecided"}, "values": {"magnetic order": "ferromagnetic", "net spin moment": 0.98, "spin moment of Ce": 0.98}, "vCPU_hours": 21, "longest_run": "Our DFT code, PBE0 single point (12 atoms, 108 k-points, spin-polarised): 35 min on 16 vCPUs (AMD EPYC)"}, {"method": "r²SCAN0", "program": "our DFT code", "qualified_as": {"magnetic order": "undecided"}, "values": {"magnetic order": "ferromagnetic", "net spin moment": 0.98, "spin moment of Ce": 0.99}, "vCPU_hours": 24, "longest_run": "Our DFT code, r²SCAN0 single point (12 atoms, 108 k-points, spin-polarised): 31 min on 16 vCPUs (Intel Xeon)"}, {"method": "r²SCANh", "program": "our DFT code", "qualified_as": {"magnetic order": "undecided"}, "values": {"magnetic order": "ferromagnetic", "net spin moment": 0.95, "spin moment of Ce": 0.93}, "vCPU_hours": 14, "longest_run": "Our DFT code, r²SCANh relaxation (12 atoms, 108 k-points, spin-polarised, 5 steps): 18 min on 16 vCPUs (AMD EPYC)"}]}, "without_a_value": [{"methods": ["PBE+U in our DFT code"], "why": "Our set-up doesn't run it: PBE+U's Hubbard U and elements' energies were fitted to oxides, and don't hold in an alloy."}, {"methods": ["SCAN in VASP"], "why": "Our set-up doesn't run it."}, {"methods": ["MS2 in VASP"], "why": "It gave no result. The electrons settled in another state when the bands were calculated."}, {"methods": ["OFR2 in VASP"], "why": "It gave no result. The electrons did not reach self-consistency."}]}